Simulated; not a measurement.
{"formula": "Hf3Co6P5", "space_group": "Pmmn", "property": "Bader charges", "method": {"name": "r²SCAN, with Bader's analysis of the density", "program": "our DFT code", "known_error": "In our tests on over 100 crystals, our DFT code's and VASP's mean charges of an element differed by 0.01 e in the median, and by about 0.3 e at most, in perchlorates, where our DFT code's match a calculation with all the electrons."}, "notes": ["Sites are numbered by element in the order of the structure's list, and are given only where an element's atoms differ by 0.05 e or more.", "A Bader charge is not an oxidation state: in a salt it's usually smaller, and in an alloy it also counts how the atoms share the space.", "Our own script averages the atoms' charges, and gives any maximum of the density on a bond between two like atoms of a non-metal or metalloid to those atoms.", "Electrons between the atoms, as in an electride, count as an atom's unless the density has a maximum there.", "The values leave out spin–orbit coupling.", "The remaining notes are on the crystal's structure and ground state.", "r²SCAN puts the magnetic metals Cr, Fe and Co too low in energy beside many of their compounds, so one that has been made can seem unstable, most of all where that element is among its competing phases.", "r²SCAN can give a metal moments that are too large, or that the real one lacks, and can choose the wrong order."], "caution": "The crystal's structure or ground state is in some doubt; see the notes after the results.", "structure": {"origin_choice": 2, "cell": {"a": 3.583, "b": 11.179, "c": 8.841}, "sites": [["Hf", "2a", 0.25, 0.25, 0.24], ["Hf", "4e", 0.25, 0.5948, 0.2578], ["Co", "2b", 0.25, 0.75, 0.0184], ["Co", "2b", 0.25, 0.75, 0.5221], ["Co", "4e", 0.25, 0.0815, 0.4901], ["Co", "4e", 0.25, 0.5551, 0.9036], ["P", "2a", 0.25, 0.25, 0.6264], ["P", "4e", 0.25, 0.1317, 0.9703], ["P", "4e", 0.25, 0.5772, 0.6549]], "relaxed_in": "r²SCAN", "starting_structure": "a calculated one from the Alexandria database"}, "values": {"mean_charges_e": {"Hf": 1.79, "Co": -0.12, "P": -0.93}, "charges_of_unlike_sites_e": {"Co1": -0.29, "Co2": -0.09, "Co3": -0.08, "Co4": -0.09, "P1": -1.09, "P2": -0.8, "P3": -0.97}, "mean_basin_volumes_Å3": {"Hf": 12.4, "Co": 10.8, "P": 14.9}}, "ground_state": {"method": "r²SCAN", "program": "our DFT code", "energy_above_hull_meV_per_atom": 36, "magnetic_order": "ferrimagnetic", "kind_of_order_is_decided_in_this_method": false}, "notes_on_the_results": {"notes": ["The remaining notes are on the crystal's structure and ground state.", "The magnetic order is undecided, since the lowest states are too close to rank with confidence."]}, "run_times": {"this_property": ["Our DFT code, r²SCAN single point with Bader charges (28 atoms, 240 k-points, spin-polarised): 4.8 min on 16 vCPUs (Intel Xeon)."]}}